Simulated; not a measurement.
{"formula": "Ag2O", "space_group": "Pn-3m", "property": "point defect", "of": {"defect": "Eu on Ag's site"}, "method": {"name": "r²SCAN supercell at one k-point, searched from several starting structures in PBEsol, corrected for its size, and set against HSE06's band edges", "program": "VASP 6.6.1, with our DFT code for the band edges and the permittivity, and pydefect 0.10.1 for the correction", "known_error": "Levels of a 4f shell weren't checked against measurement, but in r²SCAN Eu's lay 1.1 and 2.9 eV nearer the valence band, in two crystals, than an empirical model of spectra puts them; formation energies were 0.5 eV off for Schottky and Frenkel pairs, nearly all in halides, and a like calculation of neutral oxygen vacancies was 0.8 eV off."}, "notes": ["The remaining notes are on the crystal's structure and ground state.", "r²SCAN puts Cu's and Ag's filled d levels too high, so such a compound's gap is typically 0.8 to 1.5 eV too narrow, and can close."], "caution": "Some of these results are doubtful; see the notes after them.", "structure": {"origin_choice": 2, "cell": {"a": 4.757}, "sites": [["Ag", "4b", 0, 0, 0], ["O", "2a", 0.25, 0.25, 0.25]], "relaxed_in": "r²SCAN", "starting_structure": "a measured one from the Crystallography Open Database"}, "values": {"host_band_gap_eV": 1.14, "stable_charges": [2, 1, 0], "further_charges_may_be_stable": true, "transition_levels": [{"charges": "+2/+1", "above_valence_band_eV": 0.18, "below_conduction_band_eV": 0.96}, {"charges": "+1/0", "above_valence_band_eV": 1.12, "below_conduction_band_eV": 0.02}], "formation_energy_with_fermi_level_at_valence_band_top_eV": {"+2": 1.1, "+1": 1.28, "0": 2.4}, "formation_energy_with_fermi_level_in_mid_gap_eV": 1.85, "growth_for_these_energies": {"chemical_potentials_from_elements_at_0_K_eV": {"Eu": -7.47, "Ag": -0.07}, "in_equilibrium_with": ["solid Ag₃O from the Materials Project", "solid EuAgO₂ from the Materials Project"]}, "unpaired_electrons": {"+2": 6, "+1": 7, "0": 8}, "capture_of_a_carrier": {"charge_before": 2, "captures": "electron", "zero_phonon_line_eV": 0.96, "relaxation_energy_eV": 0.08, "mean_phonon_energy_meV": null, "huang_rhys_factor": null, "classical_barrier_to_nonradiative_capture_eV": null, "emission_peak_if_radiative_eV": 0.88, "emission_width_at_300_K_eV": 0.15}}, "ground_state": {"method": "r²SCAN", "program": "our DFT code", "energy_above_hull_meV_per_atom": 0, "magnetic_order": "none"}, "notes_on_the_results": {"notes": ["Charges from +2 to 0 were calculated, in a supercell of 48 atoms whose images lie 9.5 Å apart. There, at one mean-value k-point, away from Γ, VASP relaxed ten defect structures with PBEsol, and then, with r²SCAN, the best at each charge that the defect held. A relaxation stops, often at its first step in the second functional, once it is predicted to gain under 4 meV more in the first or 8 meV in the second, and that gain is counted. One that runs out of steps may have up to 50 meV left. The size correction (after Kumagai and Oba) uses a static permittivity of 6.9, from our DFT code's perturbation theory with r²SCAN. That functional gives this crystal a direct gap of only 0.24 eV, so the permittivity is a rough one, from a coarse k-mesh that avoids the points of high symmetry.", "Aligned by the mean electrostatic potential, HSE06's valence-band top lies 0.60 eV below r²SCAN's, and its conduction-band bottom 0.30 eV above r²SCAN's, whose gap is 0.24 eV with the supercell's settings. Unless it is said below, a deep level stays put while those edges move, so its depth changes by that edge's shift.", "At a charge of +2, with six unpaired electrons and 93% of the atoms' spin on one Eu, it has 4 O at 2.22 to 2.36 Å, where Ag had 2 O at 2.06 Å, and lies 1.3 Å off the site, and one Ag atom has moved 1.1 Å away from the defect's site. At a charge of +1, with seven unpaired electrons and 95% of the atoms' spin on one Eu, it has 4 O at 2.24 to 2.36 Å, where Ag had 2 O at 2.06 Å, and lies 1.4 Å off the site, and one Ag atom has moved 1.1 Å away from the defect's site. At a charge of 0, with eight unpaired electrons and 87% of the atoms' spin on one Eu, it has 4 O at 2.26 to 2.36 Å, where Ag had 2 O at 2.06 Å, and lies 1.4 Å off the site, and one Ag atom has moved 1.2 Å away from the defect's site.", "By these energies the crystal can't form from O₂ at 1000 K and 1 bar (−1.10 eV for O), so the growth that needs the least of that gas is taken, whether or not it is the best.", "At a charge of +2 the defect can capture an electron from the conduction-band bottom, which frees 0.96 eV. The atoms then move, by 2.7 amu^½ Å in mass-weighted distance, and give 0.08 eV to phonons, so the emission peaks at 0.88 eV. They relax too little within the cell for the phonons' energy to be told from noise, but by a classical estimate the band is 0.15 eV wide at half its height at 300 K. As it came, that energy is 30 meV, for a Huang–Rhys factor of 2.6, which is only for information. The two states' parabolas cross 2.5 eV up, which is the classical barrier to capture without light. Any error in HSE06's gap passes into these energies. This isn't the light of a transition within Eu's own d or f shells, which wasn't calculated. With so little relaxation the barrier can't be told from noise either. In our tests in GaN, this method's emission peaks were 0.15 to 0.9 eV too low.", "Where Eu has a partly filled d or f shell, its levels are less sure, since r²SCAN misplaces such a shell. Spin–orbit coupling is left out, though it is strong in the f shell of Eu. No run was made at a negative charge, since the search stops where PBEsol shows no level of the defect's own for more electrons, so such a state isn't ruled out. That near the valence-band top, and at so high a charge, (+2/+1) may not lie in the gap at all, given the error of the correction for the cell's size.", "The level (+2/+1) lies inside r²SCAN's own valence band, and would leave the gap if it moved with that edge to HSE06's. The level (+1/0) lies inside r²SCAN's own conduction band, and would leave the gap if it moved with that edge to HSE06's. Each charge's spin was set by Hund's rule. Only the nearest neighbours are listed, so longer bonds may be left out."]}, "run_times": {"this_property": ["Our DFT code, r²SCAN single point (6 atoms, 5×5×5 k-mesh): 7 s on 4 vCPUs (Intel Xeon).", "Our DFT code, HSE06 single point (6 atoms, 128 k-points): 10 s on 16 vCPUs (AMD EPYC).", "Our DFT code, r²SCAN single point with band energies (6 atoms, 256 k-points, bands at 4 k-points): 9 s on 4 vCPUs (Intel Xeon).", "Our DFT code, r²SCAN DFPT permittivity and Born charges with their ground state (6 atoms, 5×5×5 k-mesh): 2.3 min on 4 vCPUs (Intel Xeon).", "Our DFT code, r²SCAN DFPT Γ-point phonons with their ground state (6 atoms, 5×5×5 k-mesh): 10 min on 4 vCPUs (Intel Xeon).", "pydefect, finite-size charge corrections, 10 runs: 2 to 4 s each on 4 vCPUs (Intel Xeon), summing to 24 s.", "Its runs, timed or not, include those on the perfect crystal, and any on an element, but not those behind its hull of competing phases."]}}